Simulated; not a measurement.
{"formula": "TlPbGaF6", "space_group": "P312", "property": "effective masses", "method": {"name": "r²SCAN without spin–orbit coupling or phonons, as the bare bands' conductivity masses, averaged over each edge's carriers at 300 K", "program": "The DFT code and BoltzTraP2 26.3.1"}, "notes": ["A carrier's mass is the harmonic mean over directions.", "The distance to the next band is the least at one k-point, among the states within 0.1 eV of the edge.", "Spin–orbit coupling on its heavy atoms can change the masses markedly.", "The remaining notes are on the crystal's structure and ground state.", "Without spin–orbit coupling, the gap in r²SCAN of a halide of Tl or Pb is typically about 10% too narrow.", "With spin–orbit coupling a gap in r²SCAN is usually too narrow, so it needn't be nearer the real one than the gap without."], "caution": "Some of these results are doubtful; see the notes after them.", "structure": {"cell": {"a": 5.987, "c": 5.46}, "sites": [["Tl", "1a", 0, 0, 0], ["Pb", "1d", "1/3", "2/3", 0.5], ["Ga", "1f", "2/3", "1/3", 0.5], ["F", "6l", 0.409, 0.0663, 0.6973]], "relaxed_in": "r²SCAN", "starting_structure": "a calculated one from the Alexandria database"}, "values": {"electron_mass_mₑ": 2.0, "electron_masses_by_direction_mₑ": {"in the ab plane": 6.0, "along c": 0.88}, "electron_density_of_states_mass_mₑ": 6.1, "effective_density_of_conduction_states_at_300_K_per_cm3": 3.8e+20, "conduction_bottom_at": "L", "distance_to_the_next_conduction_band_eV": 0.83, "hole_mass_mₑ": 3.2, "hole_masses_by_direction_mₑ": {"in the ab plane": 3.7, "along c": 2.6}, "hole_density_of_states_mass_mₑ": 3.1, "effective_density_of_valence_states_at_300_K_per_cm3": 1.4e+20, "valence_top_at": "Γ", "distance_to_the_next_valence_band_eV": 1.01}, "ground_state": {"method": "r²SCAN", "program": "dft", "energy_above_hull_meV_per_atom": 65, "magnetic_order": "none"}, "notes_on_the_results": {"on_the_method": {"known_error": "We have no test on bands as narrow as its holes', whose masses depend strongly on the functional, and whose real carriers often hop as small polarons."}}, "run_times": {"this_property": ["r²SCAN single point with band energies (9 atoms, 80 k-points, bands at 52 k-points): 21 s on 4 vCPUs (Intel Xeon).", "r²SCAN single point with band energies, 4 runs (9 atoms, 80 k-points): from 8 s (bands at 236 k-points) to 19 s (bands at 239 k-points) on 16 vCPUs (Intel Xeon), summing to 56 s.", "BoltzTraP2, band interpolation and Boltzmann transport (9 atoms, 3 bands, 487 irreducible k-points): 8 s on 4 vCPUs (AMD EPYC).", "Together these used 17 vCPU-minutes."]}}